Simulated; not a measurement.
{"formula": "NaSr3TaO6", "space_group": "R-3c", "property": "Bader charges", "method": {"name": "r²SCAN, with Bader's analysis of the density", "program": "our DFT code", "known_error": "In our tests on over 100 crystals, our DFT code's and VASP's mean charges of an element differed by 0.01 e in the median, and by about 0.3 e at most, in perchlorates, where our DFT code's match a calculation with all the electrons."}, "notes": ["A Bader charge is not an oxidation state: in a salt it's usually smaller, and in an alloy it also counts how the atoms share the space.", "Our own script averages the atoms' charges, and gives any maximum of the density on a bond between two like atoms of a non-metal or metalloid to those atoms.", "The values leave out spin–orbit coupling.", "The remaining notes are on the crystal's structure and ground state.", "In a wide-gap oxide of Ti, V, Nb, Ta, Mo or W, the gap in r²SCAN is typically 0 to 15% below the measured edge of absorption, by our tests."], "structure": {"cell": {"a": 9.789, "c": 11.582}, "sites": [["Na", "6a", 0, 0, 0.25], ["Sr", "18e", 0.3509, 0, 0.25], ["Ta", "6b", 0, 0, 0], ["O", "36f", 0.0257, 0.1789, 0.4006]], "relaxed_in": "r²SCAN", "starting_structure": "a calculated one from the Materials Project"}, "values": {"mean_charges_e": {"Na": 0.86, "Sr": 1.59, "Ta": 2.92, "O": -1.43}, "mean_basin_volumes_Å3": {"Na": 8.1, "Sr": 16.9, "Ta": 8.8, "O": 15.4}}, "ground_state": {"method": "r²SCAN", "program": "our DFT code", "energy_above_hull_meV_per_atom": 0, "magnetic_order": "none"}, "run_times": {"this_property": ["Our DFT code, r²SCAN single point with Bader charges (22 atoms, 128 k-points): 28 s on 4 vCPUs (AMD EPYC)."]}}